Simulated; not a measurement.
{"formula": "CoGeTe3", "space_group": "R-3", "property": "lattice thermal conductivity", "of": {"temperature_K": 300}, "method": {"name": "the phonons' Boltzmann equation with three-phonon, four-phonon and isotope scattering, and wave-like tunnelling between branches, on forces from r²SCAN+rVV10", "program": "The DFT code, phono3py 4.13 and FourPhonon 1.3, with our own scripts for the force constants", "known_error": "In our test of r²SCAN+rVV10 near 300 K on 14 crystals of layers or chains, and none of molecules, it was typically a factor of 1.4 from the measured value, and mostly too high."}, "notes": ["The conductivity is a mean over directions, for the perfect lattice as it is at 0 K, whether or not that survives to this temperature.", "The force constants were fitted to the forces in 142 randomly displaced supercells, with Born charges found by perturbation theory with r²SCAN.", "Across weak bonds the value is the least sure: in three layered crystals, other random supercells moved it by 11 to 24%, and the ratio of the best direction to the worst by up to 37%.", "The strongest bonds set the cubic forces' share, which says little of a loosely held atom.", "The carriers' medians are weighted by the heat that each mode carries, and that of the free path needn't be the product of the other two. These medians follow whichever modes still carry the heat, so more scattering can raise them.", "The carriers' speed along a direction is only its part that way, and the figures that name no direction are of the mean.", "Branches are counted from the lowest at each wavevector.", "The phonons' mesh has 1,089 wavevectors, and a listed mode's share of the heat is that of all its equivalent wavevectors together. The modes nearest Γ also stand for the longer waves that the mesh misses, so their shares, and those of the lowest frequencies, depend on the mesh.", "Tunnelling between branches is in the conductivity, and is left out of the shares of the heat and of the medians.", "The grains' walls are taken to scatter every phonon. The values by axis within one grain include tunnelling.", "The crystal is taken as perfectly ordered, and any mixing of its elements on one kind of site, as in a solid solution, would usually lower the conductivity, and greatly if their masses differ widely.", "Wavevectors q are in the reciprocal axes of the conventional cell.", "The values leave out spin–orbit coupling.", "The remaining notes are on the crystal's structure and ground state.", "With spin–orbit coupling a gap in r²SCAN+rVV10 is usually too narrow, so it needn't be nearer the real one than the gap without."], "caution": "The crystal's structure or ground state is in some doubt; see the notes after the results.", "structure": {"cell": {"a": 6.674, "c": 19.97}, "sites": [["Co", "6c", 0, 0, 0.1656], ["Ge", "6c", 0, 0, 0.44], ["Te", "18f", 0.0031, 0.3887, 0.4221]], "relaxed_in": "r²SCAN+rVV10", "starting_structure": "a calculated one from the Alexandria database"}, "values": {"conductivity_W_per_m_K": 11, "conductivity_by_axis_W_per_m_K": {"a": 15, "b": 15, "c": 1.6}, "isotopically_pure_conductivity_W_per_m_K": 11, "conductivity_in_100_nm_grains_W_per_m_K": 4.5, "conductivity_by_axis_within_one_100_nm_grain_W_per_m_K": {"a": 6.4, "b": 6.4, "c": 0.61}, "frequency_below_which_heat_is_carried_in_100_nm_grains_cm-1": {"50%": 53, "90%": 83}, "percent_of_heat_by_the_lowest_three_branches_in_100_nm_grains": 62, "lattice_thermal_diffusivity_mm2_per_s": 7.0, "isochoric_heat_capacity_MJ_per_m3_K": 1.53, "heat_carriers": {"median_free_path_nm": 130, "median_speed_km_per_s": 2.4, "median_lifetime_ps": 52, "percent_of_heat_capacity_that_carries_half_the_heat": 1.2}, "heat_carriers_along_the_best_direction": {"median_speed_km_per_s": 2.1, "median_lifetime_ps": 46, "percent_of_heat_capacity_that_carries_half_the_heat": 0.73}, "heat_carriers_along_the_worst_direction": {"median_speed_km_per_s": 1.2, "median_lifetime_ps": 100, "percent_of_heat_capacity_that_carries_half_the_heat": 0.1}, "frequency_below_which_heat_is_carried_cm-1": {"50%": 36, "90%": 73}, "percent_of_heat_by_frequency_cm-1": {"0 to 20": 14, "20 to 30": 31, "30 to 40": 11, "40 to 50": 11, "50 to 60": 12, "60 to 70": 9, "70 to 80": 7, "80 to 90": 4, "over 90": 2}, "percent_of_heat_by_branch": {"1": 15, "2": 27, "3": 33, "4": 14, "5": 4, "6": 4, "7 to 30": 3}, "modes_that_carry_the_most_heat": [{"branch": 3, "at": "q = (1/11, 0, 0)", "equivalent_wavevectors": 6, "frequency_cm-1": 23, "speed_km_per_s": 4.3, "lifetime_ps": 200, "percent_of_heat": 5.7}, {"branch": 3, "at": "q = (1/11, 0, 1/3)", "equivalent_wavevectors": 6, "frequency_cm-1": 24, "speed_km_per_s": 4.1, "lifetime_ps": 170, "percent_of_heat": 4.2}, {"branch": 3, "at": "q = (0, 1/11, 1/3)", "equivalent_wavevectors": 6, "frequency_cm-1": 24, "speed_km_per_s": 4.1, "lifetime_ps": 150, "percent_of_heat": 3.6}, {"branch": 2, "at": "q = (1/11, 0, 0)", "equivalent_wavevectors": 6, "frequency_cm-1": 14, "speed_km_per_s": 2.7, "lifetime_ps": 270, "percent_of_heat": 3.0}, {"branch": 2, "at": "q = (0, 1/11, 1/3)", "equivalent_wavevectors": 6, "frequency_cm-1": 15, "speed_km_per_s": 2.6, "lifetime_ps": 230, "percent_of_heat": 2.2}, {"branch": 2, "at": "q = (1/11, 0, 1/3)", "equivalent_wavevectors": 6, "frequency_cm-1": 15, "speed_km_per_s": 2.6, "lifetime_ps": 190, "percent_of_heat": 1.8}, {"branch": 3, "at": "q = (1/11, 1/11, 0)", "equivalent_wavevectors": 6, "frequency_cm-1": 40, "speed_km_per_s": 4.2, "lifetime_ps": 63, "percent_of_heat": 1.3}, {"branch": 3, "at": "q = (1/11, 0, 2/3)", "equivalent_wavevectors": 6, "frequency_cm-1": 27, "speed_km_per_s": 3.2, "lifetime_ps": 93, "percent_of_heat": 1.1}], "heat_capacity_weighted_anharmonic_linewidth_percent_of_frequency": 1.4, "cubic_forces_at_classical_thermal_displacements_percent_of_harmonic": 16, "four_phonon_percent_of_heat_carrying_phonons_scattering": 8, "tunnelling_percent_of_conductivity": 1}, "ground_state": {"method": "r²SCAN+rVV10", "program": "dft", "energy_above_hull_meV_per_atom": 39, "magnetic_order": "none"}, "notes_on_the_results": {"notes": ["The conductivity would be 13% higher without four-phonon scattering, and 6% lower in the relaxation-time approximation.", "Our own correction for the longest sound waves, which phono3py's mesh samples poorly, gives 10% of the conductivity.", "By the fitted force constants, the lowest optical mode at Γ is 49 cm⁻¹, with 68% of its kinetic energy on Ge and 30% on Te; and the lowest mode of the waves that double the cell, at q = (0, 0, 3/2), is 16 cm⁻¹, moving the atoms mostly perpendicular to c, with 74% of its kinetic energy on Te, 14% on Ge and 12% on Co. Under 40 cm⁻¹ the fit can be off by tens of cm⁻¹, and can hide a weak instability. A mode can be low because its atoms are heavy, so these shares needn't show which atom is held most loosely.", "A separate calculation of its harmonic spectrum, by frozen waves, found no imaginary mode at its own wavevectors.", "The remaining notes are on the crystal's structure and ground state.", "In r²SCAN+rVV10, a gap as narrow as this crystal's is often half the real one, or less."]}, "run_times": {"this_property": ["Drawing of randomly displaced supercells: 1 s on 4 vCPUs (AMD EPYC).", "r²SCAN+rVV10 single point, 146 runs: from 15 s (30 atoms, 24 k-points) to 77 s (50 atoms, 24 k-points) on 16 vCPUs, summing to 87 min.", "r²SCAN DFPT permittivity and Born charges with their ground state (10 atoms, 196 k-points, further k-points of its own for the field's response): 1.8 min on 16 vCPUs (Intel Xeon).", "phono3py and FourPhonon, phonon Boltzmann transport with three-phonon scattering and randomly sampled four-phonon processes, after a fit of force constants to given forces (10 atoms, 1,089 three-phonon q-points): 3.6 min on 16 vCPUs (Intel Xeon).", "Together these used 25 vCPU-hours."]}}